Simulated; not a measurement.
{"formula": "TiTa2Ir3", "space_group": "Cmmm", "property": "optical response and colour of a metal", "method": {"name": "r²SCAN", "program": "dft", "known_error": "In our tests on 21 metals, its reflectance near 633 nm missed the measured one by 4 percentage points in the median, but by 19 to 28 in copper, TiN and AuAl₂, and in an earlier test by 38 in VN."}, "notes": ["The spectrum is that of independent particles, without local fields or spin–orbit coupling. The free electrons' damping isn't calculated, but taken as 0.1 eV. The transitions between bands are smeared by 0.1 eV, and their lifetimes, which would smooth peaks and dips, are left out.", "A reflectance is a flat surface's at normal incidence, and the colour is that of its mirror reflection in daylight. They and ε are means over polarisations. The film is free-standing and has that mean ε, and the sunlight is AM1.5G. The sphere is far smaller than the wavelength, and a value for a range is a mean over photon energy.", "The lowest plasmon is taken as the first energy at which ε₁ rises through zero with an ε₂ under 2, or under 5 if that zero is sharp. The strongest peak of energy loss can lie far higher. Over 8 eV ε₁ often grazes zero, so the plasmon can be many eV wide, and another zero could have counted. Its energy hasn't been tested against measurement."], "values": {"unscreened_plasma_energy_of_free_electrons_eV": 5.71, "least_unscreened_plasma_energy_over_polarisations_eV": 4.55, "polarisation_of_plasmon_and_onset": "along a", "lowest_plasmon_eV": 14.27, "interband_onset_eV": null, "reflectance_percent": {"450 nm": 56, "550 nm": 51, "633 nm": 47, "650 nm": 47}, "permittivity_at_633_nm": {"ε1": 14, "ε2": 19}, "interband_ε2": {"0.5 eV": 77, "0.75 eV": 38, "1 eV": 20, "1.25 eV": 8.6, "1.5 eV": 11, "2 eV": 19, "3 eV": 28, "5 eV": 15}, "colour_CIELAB": {"L*": 77, "a*": -1, "b*": -5, "C*": 5}, "sunlight_absorbed_by_an_opaque_piece_percent": 42, "daylight_through_a_10_nm_film_percent": 18, "width_of_hyperbolic_range_eV": 0.0, "absorption_of_a_small_sphere_in_water_um2_per_um3": {"400 to 700 nm": 7.8, "700 to 1350 nm": 7.1}, "mean_interband_ε2_from_800_to_2500_nm": 27}, "structure": {"cell": {"a": 4.095, "b": 12.273, "c": 7.422}, "sites": [["Ti", "4i", 0, 0.3304, 0], ["Ta", "2a", 0, 0, 0], ["Ta", "2d", 0, 0, 0.5], ["Ta", "4j", 0, 0.3339, 0.5], ["Ir", "4l", 0, 0.5, 0.2375], ["Ir", "8n", 0, 0.167, 0.2379]], "relaxed_in": "r²SCAN", "starting_structure": "a calculated one from the Alexandria database"}, "ground_state": {"method": "r²SCAN", "program": "dft", "energy_above_hull_meV_per_atom": 26, "magnetic_order": "none"}, "notes_on_the_results": {"notes": ["The free electrons' plasma energy is 5.71 eV (6.2 along a, 6.2 along b and 4.6 along c). The plasmon is given for light polarised along a, where the crystal conducts best. That polarisation's ε₁ first rises through zero at 1.31 eV, but with an ε₂ of 9.5 that is too damped to count as a plasmon. The lowest zero that is sharp, or has little loss, is the plasmon at 14.27 eV.", "Up to 8 eV, the mean ε₂ of the transitions between bands has a local peak of 30 at 2.8 eV. For light polarised along a, the ε₂ of the transitions between bands is already over 1 at 0.3 eV, the lowest energy that is looked at, so no onset is given. A clear window, in which it stays under 1 just above the plasmon, is looked for only where the plasmon lies under 5 eV.", "At 633 nm, depending on the polarisation, it reflects 50% along a, 50% along b and 42% along c, a contrast of 8 points.", "Between 0.5 and 5 eV, a small sphere of it in water absorbs with its most prominent peak at 1.28 eV, where its cross-section for each volume is 11 μm² per μm³ and ε is −2.1 + 9.2i for the polarisation that absorbs most. By 5 eV that cross-section has risen further, to 37. The sphere's plasmon needs ε₁ near −3.5 and a small ε₂.", "From 2.91 eV to 4.90 eV, ε₁ is negative for one polarisation and positive for another, and that is the widest of several such stretches. But to count as hyperbolic it has to be larger in size than ε₂ in both, and no such range is 0.05 eV wide. Within that stretch it comes nearest at 3.43 eV, where ε is −6.4 + 21i along a, −7.2 + 22i along b and 6.2 + 19i along c."]}, "run_times": {"this_property": ["r²SCAN single point with independent-particle optics (12 atoms, 324 k-points, 208 bands, k·p interpolation between the k-points): 6.1 min on 4 vCPUs (AMD EPYC)."]}}